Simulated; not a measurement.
{"material": "amorphous ZrO₂", "defect": "Ru in place of Zr", "method": "These results are calculated by density functional theory, in the hybrid HSE06 unless a key names another functional. The film is modelled by 6 periodic cells, with no surface, which were chosen from 12 for a low energy and a wide gap. First the learned potential PET-MAD-S 1.6 quenched them from the melt at about 70 K/ps, with springs to keep hot anions from pairing. r²SCAN then aged each by keeping whichever of over 100 local disturbances lowered it, and r²SCAN+rVV10 relaxed it to zero stress. Plain r²SCAN then relaxed its atoms once more. Each site is a random Zr atom of a cell. The film only relaxes about the defect, and isn't melted or annealed with it, so an impurity that was there during growth may be bonded otherwise. Our plane-wave PAW DFT code relaxed each charge at fixed volume and spin, first in r²SCAN (500 eV) from distorted starts and from the neighbouring charges' structures, and then in HSE06 (450 eV) from the best of those, at Γ. Spin–orbit coupling and zero-point motion are left out. Charged cells have Kumagai and Oba's correction, and vertical levels that of Gake et al., both in our own code, with the film's dielectric constants from perturbation theory in r²SCAN, at Γ in one to three of its cells.", "known_error": "In our tests, mostly on vacancies, H and main-group guests in oxides and nitrides, a site's thermodynamic level in HSE06 moved by 0.05 eV in VASP at the same structures (root mean square), by 0.2 in a cell four times as large, and by 0.2 with 60% more starts, which moved a mean of six sites by 0.1. Most hardly moved, and a few by 1 eV or more. Those starts moved HSE06's vertical levels by 0.4 eV, and formation energies in both HSE06 and r²SCAN by 0.2, apart from two sites in Si₃N₄. Where we compared them, HSE06's gaps of such cells lay from about 1.5 eV under measured ones (SiO₂ and AlN) to about 1 over (Nb₂O₅), so whether a level near an edge is in a real film's gap isn't settled.", "check_against_measurements": "In HSE06, eleven vertical levels in amorphous oxides were 0.9 eV from measured absorption, photoemission and detrapping energies (root mean square), which misses our bar of 0.6, though an absorption also has the attraction that these leave out. The error in a change was 1.2 eV, against 2.1 for predicting none. HSE06's thermodynamic levels in two silicate glasses failed against redox potentials in melts: under 80% of pairs were in order, and changes were worse than predicting none. A melt compensates each charge and these cells don't, and the errors follow the defect's charge, by about 1 eV for each unit.", "definitions": "A level is the Fermi level at which two relaxed charges are equal in energy, whatever barrier lies between them. A vertical level keeps the atoms of its first charge, and has no attraction between electron and hole. Each method's edges are its own highest filled and lowest empty levels of the same cell with nothing added. They can be tail states, and they and the film's own traps can lie on the miscoordinated atoms that a fast quench leaves. U is the level at which a charge gains an electron less that at which it loses one. It is given only at sites where every carrier is on or beside the defect, and the spin on the Ru changes in both steps with no bond between anions made or broken, so its mean needn't be the difference of the mean levels. A carrier counts as spread if under about half of it lies in a sphere of 15 atoms' volume. So small a cell can't hold a shallow, hydrogen-like state. A state with no unpaired electron is spin-restricted. Each method has its own state of each charge, which is the lowest that it found, except that one with a spread carrier has to be 0.7 eV lower to count, and one with a carrier trapped elsewhere 0.5 eV. Charges that weren't tried can be lower, as the film itself can trap further carriers. A bond is any contact within 0.45 Å of the covalent radii's sum that no third atom bridges at over 80°. Formation energies have the Fermi level at the method's own valence edge, and exchange atoms with hcp Ru and ω-Zr. They leave out what the glass itself gained, where undoing the defect shows a gain. If the Ru held all the change, its formal valence would be the charge plus 4. An atom's spin or share is that in its Voronoi cell.", "charges_tried": ["+2", "+1", "0", "−1", "−2"], "site": "5 of 6", "place_angstrom": [8.92, 6.85, 10.73], "bonds_of_the_Zr_that_was_there_in_r2scan": "O at 2.04, O at 2.11, O at 2.15, O at 2.18, O at 2.20, O at 2.21, O at 2.42, O at 2.63 Å", "the_host_cells_atoms_by_number_of_bonds_in_r2scan": {"O": {"2": 2, "3": 42, "4": 27, "5": 1}, "Zr": {"5": 1, "6": 13, "7": 16, "8": 6}}, "structure_before_relaxing_made_from_the_r2scan_host": {"lattice_angstrom": [[11.204, 0.225, 0.148], [0.222, 10.818, -0.21], [0.147, -0.21, 11.094]], "positions_angstrom": {"O1": [10.89, 10.2, 6.5], "O2": [0.36, 4.47, 8.98], "O3": [2.7, 1.7, 4.26], "O4": [1.97, 10.28, 7.81], "O5": [10.08, 2.82, 10.54], "O6": [5.48, 2.83, 4.78], "O7": [5.04, 0.45, 3.21], "O8": [6.17, 8.89, 4.09], "O9": [1.92, 9.09, 10.5], "O10": [4.14, 3.15, 9.76], "O11": [0.84, 1.11, 2.37], "O12": [7.77, 1.85, 2.73], "O13": [2.63, 1.55, 0.39], "O14": [1.19, 3.8, 0.32], "O15": [4.67, 7.08, 9.78], "O16": [3.24, 2.9, 6.46], "O17": [1.28, 7.68, 4.29], "O18": [2.52, 5.21, 7.84], "O19": [7.47, 0.06, 6.06], "O20": [2.7, 5.44, 1.47], "O21": [10.28, 1.81, 4.56], "O22": [6.87, 7.38, 0.7], "O23": [0.3, 4.13, 6.04], "O24": [10.19, 2.56, 7.76], "O25": [10.8, 9.93, 1.43], "O26": [4.38, 7.54, 1.71], "O27": [7.12, 6.85, 3.22], "O28": [11.03, 7.25, 10.78], "O29": [4.79, 0.23, 5.97], "O30": [9.69, 4.94, 4.52], "O31": [9.7, 10.87, 9.05], "O32": [9.7, 5.46, 0.85], "O33": [10.07, 2.91, 2.05], "O34": [9.14, 7.84, 1.9], "O35": [2.51, 10.11, 5.38], "O36": [2.15, 5.13, 4.26], "O37": [9.0, 8.88, 10.55], "O38": [9.23, 0.97, 0.76], "O39": [6.36, 2.26, 7.9], "O40": [8.51, 8.19, 6.68], "O41": [6.8, 10.05, 9.03], "O42": [8.43, 10.26, 3.4], "O43": [9.81, 7.74, 4.38], "O44": [4.18, 0.34, 8.48], "O45": [7.2, 5.64, 5.64], "O46": [0.42, 6.78, 6.59], "O47": [3.89, 7.79, 4.62], "O48": [4.35, 9.53, 10.66], "O49": [1.83, 1.82, 8.64], "O50": [10.95, 10.18, 3.94], "O51": [1.6, 7.66, 1.62], "O52": [2.91, 10.03, 2.82], "O53": [8.48, 4.42, 7.31], "O54": [7.82, 2.66, 5.45], "O55": [4.72, 5.53, 3.45], "O56": [4.66, 5.13, 5.95], "O57": [5.74, 7.42, 6.9], "O58": [7.32, 7.23, 9.29], "O59": [0.99, 1.46, 6.32], "O60": [2.79, 7.69, 7.61], "O61": [0.53, 0.34, 10.2], "O62": [7.14, 1.96, 10.75], "O63": [0.31, 8.46, 8.47], "O64": [6.81, 9.99, 0.74], "O65": [9.6, 6.25, 8.82], "O66": [7.54, 4.67, 2.09], "O67": [2.15, 6.25, 10.26], "O68": [5.98, 4.94, 8.21], "O69": [3.77, 3.03, 2.38], "O70": [11.19, 6.23, 2.79], "O71": [7.97, 4.44, 10.28], "O72": [5.27, 4.54, 0.44], "Zr73": [6.42, 3.89, 6.37], "Zr74": [3.07, 7.94, 0.08], "Zr75": [6.74, 1.24, 4.27], "Zr76": [5.82, 5.89, 1.76], "Zr77": [6.13, 8.51, 10.31], "Zr78": [9.62, 4.12, 9.04], "Zr79": [8.42, 3.24, 0.89], "Zr80": [3.2, 1.03, 2.34], "Zr81": [0.26, 2.06, 0.53], "Zr82": [7.96, 0.06, 10.62], "Zr83": [11.11, 0.8, 8.26], "Zr84": [11.08, 8.49, 2.81], "Zr85": [0.84, 6.49, 8.65], "Zr86": [10.99, 9.47, 10.43], "Zr87": [6.07, 3.49, 9.68], "Zr88": [9.68, 0.8, 2.75], "Zr89": [4.27, 6.28, 7.85], "Zr90": [3.67, 3.69, 4.51], "Zr91": [6.09, 0.3, 7.6], "Zr92": [0.67, 5.75, 0.69], "Zr93": [7.34, 8.83, 2.36], "Zr94": [0.93, 0.61, 4.47], "Zr95": [1.55, 3.49, 7.53], "Zr96": [9.26, 9.5, 5.44], "Zr97": [7.84, 6.55, 7.5], "Zr98": [3.29, 3.73, 0.51], "Zr99": [2.96, 0.88, 6.88], "Zr100": [2.69, -0.08, 9.9], "Zr101": [9.7, 3.31, 5.79], "Zr102": [1.42, 8.63, 6.53], "Zr103": [9.01, 5.92, 2.86], "Zr104": [5.75, 6.85, 4.9], "Zr105": [2.85, 6.77, 3.14], "Zr106": [4.32, 9.78, 4.24], "Zr107": [0.25, 5.83, 4.84], "Ru108": [8.92, 6.85, 10.73]}}, "gap_in_hse06_ev": 5.26, "gap_in_r2scan_ev": 4.09, "levels": [{"charges": "+2/+1", "above_valence_edge_in_hse06_ev": 0.75, "below_conduction_edge_in_hse06_ev": 4.51, "above_valence_edge_in_r2scan_ev": 0.31}, {"charges": "+1/0", "above_valence_edge_in_hse06_ev": 2.11, "below_conduction_edge_in_hse06_ev": 3.15, "above_valence_edge_in_r2scan_ev": 1.64}, {"charges": "0/−1", "above_valence_edge_in_hse06_ev": 3.03, "below_conduction_edge_in_hse06_ev": 2.23, "above_valence_edge_in_r2scan_ev": 2.42}, {"charges": "−1/−2", "above_valence_edge_in_hse06_ev": 3.6, "below_conduction_edge_in_hse06_ev": 1.66, "above_valence_edge_in_r2scan_ev": 2.88}], "vertical_levels": [{"from_charge": "+2", "to_charge": "+1", "above_valence_edge_in_hse06_ev": 1.8, "below_conduction_edge_in_hse06_ev": 3.46}, {"from_charge": "+1", "to_charge": "+2", "above_valence_edge_in_hse06_ev": -0.11, "below_conduction_edge_in_hse06_ev": 5.37, "notes_on_hse06": ["Here it lies within the valence band."]}, {"from_charge": "+1", "to_charge": "0", "above_valence_edge_in_hse06_ev": 3.01, "below_conduction_edge_in_hse06_ev": 2.25}, {"from_charge": "0", "to_charge": "+1", "above_valence_edge_in_hse06_ev": 1.24, "below_conduction_edge_in_hse06_ev": 4.02}, {"from_charge": "0", "to_charge": "−1", "above_valence_edge_in_hse06_ev": 3.91, "below_conduction_edge_in_hse06_ev": 1.35}, {"from_charge": "−1", "to_charge": "0", "above_valence_edge_in_hse06_ev": 2.15, "below_conduction_edge_in_hse06_ev": 3.11}, {"from_charge": "−1", "to_charge": "−2", "above_valence_edge_in_hse06_ev": 4.69, "below_conduction_edge_in_hse06_ev": 0.57}, {"from_charge": "−2", "to_charge": "−1", "above_valence_edge_in_hse06_ev": 2.68, "below_conduction_edge_in_hse06_ev": 2.58}], "u_by_charge_in_hse06_ev": {"+1": 1.36, "0": 0.92, "−1": 0.57}, "states_in_hse06": [{"charge": "+2", "unpaired_electrons": 2, "carriers": "on or beside the defect", "lowest_of_the_charges_tried_at_fermi_levels": "below 0.75 eV", "formation_energy_in_r2scan_ev": 6.66, "correction_included_in_hse06_ev": 0.27, "bonds_of_the_added_Ru": "O at 1.78, O at 1.79, O at 1.83, O at 1.93, O at 1.97, O at 2.12 Å", "atoms_with_most_spin": [{"atom": "Ru108", "spin": 1.27}, {"atom": "O65", "spin": 0.26, "from_the_added_atom_angstrom": 1.8, "bonds": "Ru at 1.79, Zr at 2.25, Zr at 2.35 Å"}, {"atom": "O22", "spin": 0.14, "from_the_added_atom_angstrom": 1.9, "bonds": "Ru at 1.93, Zr at 2.17, Zr at 2.23, Zr at 2.50 Å"}, {"atom": "O37", "spin": 0.11, "from_the_added_atom_angstrom": 1.8, "bonds": "Ru at 1.78, Zr at 2.19, Zr at 2.26 Å"}], "other_minima": [{"uncorrected_energy_over_this_in_hse06_ev": -0.12, "unpaired_electrons": 4, "carriers": "some trapped elsewhere in the film"}], "unpaired_electrons_tried_in_either_method": [0, 2, 4], "starts": {"HSE06": 2, "r²SCAN": 22}, "largest_force_ev_per_angstrom": 0.036, "relaxed_positions_of_atoms_that_moved_over_0.15_angstrom": {"O2": [0.31, 4.83, 8.81], "O3": [2.72, 1.53, 3.94], "O4": [1.97, 10.44, 7.75], "O6": [5.4, 2.56, 4.81], "O7": [5.29, 0.29, 3.22], "O8": [6.16, 8.72, 4.02], "O9": [2.07, 9.55, 10.57], "O10": [4.25, 2.4, 10.13], "O11": [0.32, 1.25, 2.38], "O13": [2.32, 1.72, 0.66], "O14": [1.22, 3.96, 0.18], "O15": [4.31, 8.09, 9.7], "O16": [3.17, 2.88, 6.28], "O18": [2.81, 5.25, 8.07], "O21": [10.13, 1.82, 4.62], "O22": [7.3, 7.26, 0.36], "O26": [5.05, 7.89, 1.1], "O27": [7.24, 6.72, 3.05], "O28": [11.23, 7.39, 10.75], "O29": [4.76, 0.06, 5.96], "O31": [9.84, 10.83, 9.16], "O32": [9.79, 5.74, 0.54], "O33": [9.92, 3.67, 1.96], "O35": [2.46, 10.12, 5.22], "O37": [9.24, 8.83, 10.59], "O38": [9.31, 1.17, 0.81], "O42": [8.47, 10.1, 3.47], "O48": [4.44, 10.32, 11.13], "O49": [1.93, 2.02, 8.53], "O51": [1.71, 7.72, 1.76], "O52": [3.23, 9.85, 2.43], "O53": [8.57, 4.66, 7.38], "O55": [4.75, 5.79, 3.01], "O56": [4.71, 4.92, 5.39], "O57": [5.61, 7.3, 6.68], "O58": [6.47, 7.1, 9.03], "O61": [0.57, 0.66, 10.14], "O62": [7.05, 1.76, 10.76], "O63": [0.5, 8.55, 8.54], "O64": [7.09, 9.92, 0.74], "O65": [9.08, 6.45, 9.25], "O66": [7.46, 4.63, 1.81], "O67": [2.39, 6.61, 10.45], "O68": [5.69, 4.77, 8.1], "O69": [4.07, 2.93, 2.25], "O71": [7.81, 4.09, 10.15], "O72": [5.02, 4.79, 0.02], "Zr73": [6.22, 3.86, 6.27], "Zr74": [3.12, 8.55, 0.42], "Zr76": [5.93, 5.93, 1.4], "Zr78": [9.61, 4.27, 9.09], "Zr79": [8.3, 3.13, 0.77], "Zr80": [3.75, 0.8, 1.99], "Zr81": [0.16, 2.27, 0.62], "Zr85": [1.23, 6.67, 8.7], "Zr86": [11.24, 9.7, 10.43], "Zr87": [5.98, 3.32, 9.58], "Zr89": [4.45, 6.66, 8.16], "Zr90": [3.65, 3.47, 4.32], "Zr92": [0.91, 5.9, 0.68], "Zr94": [0.88, 0.75, 4.38], "Zr95": [1.69, 3.71, 7.48], "Zr97": [7.58, 6.58, 7.43], "Zr100": [2.79, 0.47, 9.93], "Zr103": [9.14, 5.59, 2.69], "Zr104": [5.75, 6.69, 4.65], "Zr105": [2.75, 6.59, 3.28], "Ru108": [9.29, 7.08, 10.91]}}, {"charge": "+1", "unpaired_electrons": 3, "carriers": "on or beside the defect", "lowest_of_the_charges_tried_at_fermi_levels": "above 0.75 eV and below 2.11 eV", "formation_energy_in_r2scan_ev": 6.98, "correction_included_in_hse06_ev": 0.07, "bonds_of_the_added_Ru": "O at 1.87, O at 1.87, O at 1.90, O at 1.94, O at 1.96, O at 2.06 Å", "atoms_with_most_spin": [{"atom": "Ru108", "spin": 2.0}, {"atom": "O65", "spin": 0.25, "from_the_added_atom_angstrom": 1.9, "bonds": "Ru at 1.87, Zr at 2.17, Zr at 2.27 Å"}, {"atom": "O37", "spin": 0.23, "from_the_added_atom_angstrom": 1.9, "bonds": "Ru at 1.87, Zr at 2.13, Zr at 2.15 Å"}, {"atom": "O32", "spin": 0.18, "from_the_added_atom_angstrom": 1.9, "bonds": "Ru at 1.90, Zr at 2.25, Zr at 2.35, Zr at 2.66 Å"}], "unpaired_electrons_tried_in_either_method": [1, 3], "starts": {"HSE06": 1, "r²SCAN": 17}, "largest_force_ev_per_angstrom": 0.031, "relaxed_positions_of_atoms_that_moved_over_0.15_angstrom": {"O2": [0.34, 4.82, 8.84], "O3": [2.7, 1.53, 3.96], "O4": [1.95, 10.43, 7.77], "O6": [5.4, 2.55, 4.83], "O7": [5.26, 0.28, 3.25], "O8": [6.16, 8.69, 4.01], "O9": [2.03, 9.51, 10.56], "O10": [4.21, 2.38, 10.14], "O11": [0.32, 1.21, 2.39], "O13": [2.3, 1.69, 0.68], "O14": [1.2, 3.92, 0.19], "O15": [4.31, 8.06, 9.7], "O16": [3.16, 2.87, 6.3], "O18": [2.8, 5.24, 8.04], "O21": [10.12, 1.81, 4.65], "O22": [7.28, 7.25, 0.43], "O24": [10.18, 2.71, 7.83], "O26": [5.0, 7.84, 1.1], "O27": [7.25, 6.67, 3.07], "O28": [11.21, 7.4, 10.79], "O29": [4.73, 0.04, 5.97], "O32": [9.8, 5.61, 0.49], "O33": [9.89, 3.57, 2.0], "O34": [9.27, 7.71, 1.9], "O35": [2.45, 10.11, 5.24], "O37": [9.15, 8.88, 10.46], "O38": [9.28, 1.11, 0.81], "O39": [6.25, 2.14, 7.84], "O42": [8.47, 10.07, 3.48], "O43": [9.91, 7.8, 4.51], "O48": [4.38, 10.3, 11.15], "O49": [1.91, 2.01, 8.55], "O51": [1.7, 7.7, 1.75], "O52": [3.21, 9.83, 2.46], "O53": [8.58, 4.64, 7.41], "O55": [4.76, 5.76, 3.03], "O56": [4.72, 4.91, 5.41], "O57": [5.61, 7.3, 6.7], "O58": [6.45, 7.04, 9.07], "O61": [0.55, 0.63, 10.15], "O62": [7.01, 1.72, 10.78], "O63": [0.46, 8.54, 8.54], "O64": [7.05, 9.89, 0.77], "O65": [9.09, 6.44, 9.24], "O66": [7.44, 4.57, 1.81], "O67": [2.37, 6.58, 10.44], "O68": [5.66, 4.73, 8.12], "O69": [4.05, 2.9, 2.27], "O71": [7.78, 4.05, 10.17], "O72": [5.0, 4.75, 0.05], "Zr73": [6.22, 3.85, 6.3], "Zr74": [3.09, 8.52, 0.4], "Zr76": [5.93, 5.9, 1.41], "Zr78": [9.6, 4.33, 9.17], "Zr79": [8.28, 3.08, 0.75], "Zr80": [3.72, 0.77, 2.01], "Zr81": [0.13, 2.24, 0.62], "Zr83": [11.11, 0.95, 8.23], "Zr85": [1.22, 6.67, 8.7], "Zr86": [11.15, 9.69, 10.42], "Zr87": [5.95, 3.27, 9.61], "Zr88": [9.61, 0.68, 2.8], "Zr89": [4.45, 6.64, 8.16], "Zr90": [3.64, 3.45, 4.35], "Zr92": [0.87, 5.87, 0.67], "Zr93": [7.41, 8.68, 2.39], "Zr94": [0.86, 0.74, 4.39], "Zr95": [1.66, 3.7, 7.5], "Zr97": [7.63, 6.57, 7.5], "Zr100": [2.76, 0.43, 9.94], "Zr103": [9.16, 5.51, 2.64], "Zr104": [5.76, 6.66, 4.67], "Zr105": [2.76, 6.57, 3.27], "Ru108": [9.31, 7.09, 10.98]}}, {"charge": "0", "unpaired_electrons": 2, "carriers": "on or beside the defect", "lowest_of_the_charges_tried_at_fermi_levels": "above 2.11 eV and below 3.03 eV", "formation_energy_in_r2scan_ev": 8.62, "bonds_of_the_added_Ru": "O at 1.88, O at 1.91, O at 1.99, O at 2.01, O at 2.02, O at 2.07 Å", "atoms_with_most_spin": [{"atom": "Ru108", "spin": 1.47}, {"atom": "O37", "spin": 0.2, "from_the_added_atom_angstrom": 1.9, "bonds": "Ru at 1.88, Zr at 2.11, Zr at 2.14 Å"}, {"atom": "O32", "spin": 0.17, "from_the_added_atom_angstrom": 1.9, "bonds": "Ru at 1.91, Zr at 2.21, Zr at 2.33, Zr at 2.69 Å"}], "unpaired_electrons_tried_in_either_method": [0, 2, 4], "starts": {"HSE06": 1, "r²SCAN": 15}, "largest_force_ev_per_angstrom": 0.033, "relaxed_positions_of_atoms_that_moved_over_0.15_angstrom": {"O2": [0.35, 4.78, 8.83], "O3": [2.7, 1.55, 3.96], "O4": [1.95, 10.42, 7.76], "O6": [5.42, 2.56, 4.84], "O7": [5.24, 0.29, 3.25], "O8": [6.16, 8.7, 4.0], "O9": [2.01, 9.5, 10.53], "O10": [4.2, 2.38, 10.13], "O11": [0.32, 1.2, 2.37], "O13": [2.29, 1.69, 0.67], "O14": [1.19, 3.92, 0.2], "O15": [4.32, 8.07, 9.69], "O16": [3.16, 2.87, 6.3], "O18": [2.79, 5.24, 8.02], "O21": [10.13, 1.8, 4.63], "O22": [7.22, 7.26, 0.49], "O24": [10.2, 2.7, 7.82], "O26": [4.93, 7.82, 1.12], "O27": [7.24, 6.65, 3.09], "O28": [11.25, 7.37, 10.7], "O29": [4.74, 0.04, 5.97], "O32": [9.8, 5.61, 0.51], "O33": [9.89, 3.54, 2.0], "O34": [9.27, 7.71, 1.94], "O35": [2.46, 10.11, 5.23], "O37": [9.14, 8.88, 10.46], "O39": [6.26, 2.13, 7.85], "O42": [8.47, 10.07, 3.48], "O43": [9.93, 7.79, 4.53], "O47": [3.9, 7.72, 4.49], "O48": [4.36, 10.29, 11.15], "O49": [1.91, 2.0, 8.54], "O52": [3.18, 9.85, 2.48], "O53": [8.51, 4.55, 7.4], "O55": [4.75, 5.74, 3.05], "O56": [4.74, 4.91, 5.44], "O57": [5.58, 7.32, 6.71], "O58": [6.45, 7.03, 9.08], "O61": [0.53, 0.62, 10.14], "O62": [7.0, 1.71, 10.79], "O63": [0.44, 8.55, 8.49], "O64": [7.03, 9.89, 0.78], "O65": [9.12, 6.39, 9.13], "O66": [7.44, 4.56, 1.82], "O67": [2.4, 6.55, 10.42], "O68": [5.65, 4.72, 8.13], "O69": [4.04, 2.9, 2.26], "O71": [7.77, 4.04, 10.18], "O72": [5.0, 4.74, 0.06], "Zr73": [6.28, 3.86, 6.32], "Zr74": [3.07, 8.49, 0.36], "Zr76": [5.93, 5.89, 1.43], "Zr77": [6.13, 8.42, 10.45], "Zr78": [9.58, 4.36, 9.15], "Zr79": [8.28, 3.08, 0.73], "Zr80": [3.7, 0.77, 2.0], "Zr81": [0.12, 2.24, 0.61], "Zr83": [11.11, 0.94, 8.22], "Zr85": [1.19, 6.66, 8.69], "Zr86": [11.13, 9.65, 10.39], "Zr87": [5.95, 3.26, 9.61], "Zr88": [9.61, 0.67, 2.79], "Zr89": [4.45, 6.64, 8.15], "Zr90": [3.67, 3.47, 4.35], "Zr92": [0.85, 5.88, 0.64], "Zr93": [7.42, 8.66, 2.38], "Zr94": [0.87, 0.73, 4.37], "Zr95": [1.65, 3.69, 7.49], "Zr97": [7.68, 6.57, 7.55], "Zr100": [2.74, 0.42, 9.94], "Zr103": [9.15, 5.5, 2.62], "Zr104": [5.76, 6.66, 4.69], "Zr105": [2.76, 6.57, 3.24], "Ru108": [9.3, 7.09, 11.01]}}, {"charge": "−1", "unpaired_electrons": 1, "carriers": "on or beside the defect", "lowest_of_the_charges_tried_at_fermi_levels": "above 3.03 eV and below 3.60 eV", "formation_energy_in_r2scan_ev": 11.04, "correction_included_in_hse06_ev": 0.08, "bonds_of_the_added_Ru": "O at 1.97, O at 1.99, O at 2.02, O at 2.06, O at 2.06, O at 2.11 Å", "atoms_with_most_spin": [{"atom": "Ru108", "spin": 0.81}], "other_minima": [{"uncorrected_energy_over_this_in_hse06_ev": 0.76, "unpaired_electrons": 3}], "unpaired_electrons_tried_in_either_method": [1, 3, 5], "starts": {"HSE06": 2, "r²SCAN": 17}, "largest_force_ev_per_angstrom": 0.041, "relaxed_positions_of_atoms_that_moved_over_0.15_angstrom": {"O2": [0.35, 4.77, 8.82], "O3": [2.71, 1.57, 3.98], "O4": [1.95, 10.42, 7.76], "O6": [5.43, 2.57, 4.85], "O7": [5.23, 0.3, 3.26], "O8": [6.17, 8.7, 3.99], "O9": [2.0, 9.48, 10.51], "O10": [4.21, 2.39, 10.13], "O11": [0.36, 1.17, 2.37], "O13": [2.29, 1.69, 0.66], "O14": [1.19, 3.91, 0.2], "O15": [4.31, 8.06, 9.68], "O16": [3.17, 2.87, 6.31], "O18": [2.79, 5.23, 8.02], "O22": [7.17, 7.27, 0.53], "O24": [10.21, 2.71, 7.81], "O26": [4.87, 7.79, 1.13], "O27": [7.24, 6.64, 3.1], "O28": [11.26, 7.36, 10.7], "O29": [4.74, 0.04, 5.98], "O32": [9.87, 5.55, 0.61], "O33": [9.9, 3.43, 2.02], "O34": [9.29, 7.71, 2.01], "O37": [9.14, 8.94, 10.47], "O39": [6.28, 2.12, 7.86], "O40": [8.39, 8.23, 6.79], "O42": [8.49, 10.09, 3.49], "O43": [9.95, 7.81, 4.57], "O47": [3.91, 7.72, 4.48], "O48": [4.35, 10.28, 11.16], "O49": [1.91, 2.0, 8.55], "O52": [3.16, 9.88, 2.52], "O55": [4.75, 5.71, 3.08], "O56": [4.76, 4.91, 5.47], "O57": [5.57, 7.33, 6.71], "O58": [6.45, 7.03, 9.09], "O61": [0.53, 0.6, 10.14], "O62": [6.99, 1.72, 10.8], "O63": [0.43, 8.54, 8.49], "O64": [6.99, 9.89, 0.8], "O65": [9.11, 6.37, 9.12], "O66": [7.45, 4.54, 1.82], "O67": [2.4, 6.52, 10.42], "O68": [5.66, 4.71, 8.15], "O69": [4.04, 2.9, 2.27], "O71": [7.77, 4.05, 10.19], "O72": [5.01, 4.74, 0.07], "Zr74": [3.04, 8.44, 0.33], "Zr76": [5.93, 5.88, 1.44], "Zr77": [6.13, 8.41, 10.49], "Zr78": [9.57, 4.36, 9.14], "Zr79": [8.3, 3.06, 0.73], "Zr80": [3.69, 0.77, 2.01], "Zr81": [0.13, 2.23, 0.61], "Zr83": [11.11, 0.95, 8.23], "Zr85": [1.17, 6.65, 8.71], "Zr86": [11.1, 9.63, 10.4], "Zr87": [5.96, 3.26, 9.63], "Zr89": [4.45, 6.63, 8.15], "Zr90": [3.69, 3.48, 4.36], "Zr91": [6.02, 0.17, 7.63], "Zr92": [0.81, 5.87, 0.66], "Zr93": [7.45, 8.65, 2.38], "Zr94": [0.89, 0.73, 4.37], "Zr95": [1.65, 3.69, 7.5], "Zr97": [7.7, 6.58, 7.58], "Zr100": [2.73, 0.39, 9.94], "Zr103": [9.15, 5.53, 2.6], "Zr104": [5.77, 6.67, 4.7], "Zr105": [2.76, 6.57, 3.24], "Ru108": [9.29, 7.07, 11.04]}}, {"charge": "−2", "unpaired_electrons": 0, "carriers": "on or beside the defect", "lowest_of_the_charges_tried_at_fermi_levels": "above 3.60 eV", "formation_energy_in_r2scan_ev": 13.92, "correction_included_in_hse06_ev": 0.33, "bonds_of_the_added_Ru": "O at 2.02, O at 2.04, O at 2.08, O at 2.15, O at 2.17, O at 2.27 Å", "other_minima": [{"uncorrected_energy_over_this_in_hse06_ev": 0.76, "unpaired_electrons": 2}, {"uncorrected_energy_over_this_in_hse06_ev": 0.77, "unpaired_electrons": 4}], "unpaired_electrons_tried_in_either_method": [0, 2, 4], "starts": {"HSE06": 3, "r²SCAN": 18}, "largest_force_ev_per_angstrom": 0.033, "relaxed_positions_of_atoms_that_moved_over_0.15_angstrom": {"O2": [0.35, 4.61, 8.92], "O10": [4.15, 2.78, 9.94], "O20": [2.59, 5.31, 1.56], "O24": [10.23, 2.69, 7.82], "O26": [4.38, 7.41, 1.62], "O28": [11.21, 7.26, 10.76], "O32": [9.8, 5.31, 0.83], "O40": [8.56, 8.45, 6.72], "O43": [9.91, 7.86, 4.47], "O45": [7.17, 5.83, 5.86], "O47": [3.89, 7.78, 4.44], "O57": [5.26, 7.64, 6.62], "O58": [6.86, 7.31, 8.74], "O60": [2.66, 7.67, 7.7], "O62": [7.03, 1.8, 10.87], "O65": [9.38, 6.31, 9.11], "O68": [5.73, 4.75, 8.27], "O71": [7.88, 4.09, 10.28], "Zr77": [6.2, 8.39, 10.23], "Zr78": [9.57, 4.25, 9.18], "Zr85": [1.03, 6.55, 8.68], "Zr87": [6.01, 3.31, 9.71], "Zr97": [8.17, 6.72, 7.53], "Zr103": [9.05, 5.85, 2.72], "Ru108": [9.24, 6.99, 11.14]}}]}